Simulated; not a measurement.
{"series": "Exchange of NEtMe in Si(NEtMe)4 with a co-reactant, in the gas", "what_changes": "the co-reactant", "about": "These values are gathered from the members' own records, and the series may have further members that aren't given here. A pair of members is compared in the methods that have both. The methods disagree on it if two put it in opposite orders, each by more than any stated margin, and it's otherwise too close to tell if one is within that margin. Signs are counted likewise. A percentage is null where the mean size is within the margin. Agreement between methods doesn't show that they're right.", "quantities": [{"quantity": "the reaction's enthalpy at 298 K, in kJ/mol", "methods_and_checks": ["Single points, in Gaussian bases, on PBE0-D3(BJ) structures, with shared vibrational and spin–orbit terms. CCSD(T) is in a triple-zeta basis, with MP2's correction to quadruple zeta. A member may never have been made. The check that follows covers only the members that are marked as within it. On 30 measured exchange enthalpies (nearly all the mean, per ligand, of replacing all of a centre's halides, methyls or hydrides with HF or water), ωB97M-V is off by a mean of 5 kJ/mol (11%), and passes the marks that were set beforehand."], "members": [{"member": "HF, which leaves F on the centre and gives H–NEtMe", "ωB97M-V": -90.0, "PBE0-D3(BJ)": -87.3, "r²SCAN-D4": -98.9, "ωB97M(2)": -89.8}, {"member": "NH3, which leaves NH2 on the centre and gives H–NEtMe", "ωB97M-V": 9.8, "PBE0-D3(BJ)": 7.4, "r²SCAN-D4": 5.6, "ωB97M(2)": 9.0}, {"member": "H2O, which leaves OH on the centre and gives H–NEtMe", "ωB97M-V": -36.6, "PBE0-D3(BJ)": -36.3, "r²SCAN-D4": -43.6, "ωB97M(2)": -38.3}, {"member": "H2S, which leaves SH on the centre and gives H–NEtMe", "ωB97M-V": 7.4, "PBE0-D3(BJ)": -3.6, "r²SCAN-D4": -0.6, "ωB97M(2)": 4.3}], "agreement": {"margin": 4.0, "all methods": {"on_each_member's_sign": {"agree": 3, "disagree": 0, "too_close_to_tell": 1}, "on_each_pair's_order": {"agree": 5, "disagree": 0, "too_close_to_tell": 1}}, "PBE0-D3(BJ) against ωB97M-V": {"on_each_member's_sign": {"agree": 3, "disagree": 0, "too_close_to_tell": 1}, "on_each_pair's_order": {"agree": 5, "disagree": 0, "too_close_to_tell": 1}, "mean_difference": -2.6, "mean_absolute_difference_as_percent_of_the_mean_size": 11.4, "mean_absolute_difference_in_changes_between_members_as_percent_of_their_mean_size": 12.8}, "r²SCAN-D4 against ωB97M-V": {"on_each_member's_sign": {"agree": 3, "disagree": 0, "too_close_to_tell": 1}, "on_each_pair's_order": {"agree": 5, "disagree": 0, "too_close_to_tell": 1}, "mean_difference": -7.03, "mean_absolute_difference_as_percent_of_the_mean_size": 19.5, "mean_absolute_difference_in_changes_between_members_as_percent_of_their_mean_size": 4.4}, "ωB97M(2) against ωB97M-V": {"on_each_member's_sign": {"agree": 4, "disagree": 0}, "on_each_pair's_order": {"agree": 5, "disagree": 0, "too_close_to_tell": 1}, "mean_difference": -1.35, "mean_absolute_difference_as_percent_of_the_mean_size": 4.0, "mean_absolute_difference_in_changes_between_members_as_percent_of_their_mean_size": 3.1}}}, {"quantity": "the saddle point's enthalpy over the separate reactants at 298 K, in kJ/mol", "methods_and_checks": ["Single points, in Gaussian bases, on PBE0-D3(BJ) structures, with shared vibrational and spin–orbit terms. CCSD(T) is in a triple-zeta basis, with MP2's correction to quadruple zeta. A member may never have been made. The check that follows covers only the members that are marked as within it. A check on 9 measured activation energies (of β-hydride elimination from alkyls of B, Al and Ga, and of the decay of SiH4, Si2H6 and GeH4) missed its marks, as only 5 gave a saddle in PBE0. With ωB97M-V added for such saddles, 9 of the same cases give one, and ωB97M-V is off by a mean of 10 kJ/mol (6.3%), and most on Si2H6, whose saddle lies under its products. Its changes between like molecules are 83% off, and too few are clear for a verdict. Any complex of the two reactants isn't calculated here. Where a Lewis acid meets a base such as NH3 or H2O, the barrier from their complex can be higher by 100 kJ/mol or more."], "members": [{"member": "HF, which leaves F on the centre and gives H–NEtMe", "ωB97M-V": 31.0, "PBE0-D3(BJ)": 37.3, "r²SCAN-D4": 24.6, "ωB97M(2)": 32.7}, {"member": "NH3, which leaves NH2 on the centre and gives H–NEtMe", "ωB97M-V": 167.1, "PBE0-D3(BJ)": 157.9, "r²SCAN-D4": 154.3, "ωB97M(2)": 166.5}, {"member": "H2O, which leaves OH on the centre and gives H–NEtMe", "ωB97M-V": 105.7, "PBE0-D3(BJ)": 104.3, "r²SCAN-D4": 96.0, "ωB97M(2)": 106.3}], "agreement": {"margin": 4.0, "all methods": {"on_each_member's_sign": {"agree": 3, "disagree": 0}, "on_each_pair's_order": {"agree": 3, "disagree": 0}}, "PBE0-D3(BJ) against ωB97M-V": {"on_each_member's_sign": {"agree": 3, "disagree": 0}, "on_each_pair's_order": {"agree": 3, "disagree": 0}, "mean_difference": -1.43, "mean_absolute_difference_as_percent_of_the_mean_size": 5.6, "mean_absolute_difference_in_changes_between_members_as_percent_of_their_mean_size": 11.4}, "r²SCAN-D4 against ωB97M-V": {"on_each_member's_sign": {"agree": 3, "disagree": 0}, "on_each_pair's_order": {"agree": 3, "disagree": 0}, "mean_difference": -9.63, "mean_absolute_difference_as_percent_of_the_mean_size": 9.5, "mean_absolute_difference_in_changes_between_members_as_percent_of_their_mean_size": 4.7}, "ωB97M(2) against ωB97M-V": {"on_each_member's_sign": {"agree": 3, "disagree": 0}, "on_each_pair's_order": {"agree": 3, "disagree": 0}, "mean_difference": 0.567, "mean_absolute_difference_as_percent_of_the_mean_size": 1.0, "mean_absolute_difference_in_changes_between_members_as_percent_of_their_mean_size": 1.7}}}]}